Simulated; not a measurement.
{"formula": "CsFeO2", "space_group": "Fd-3m", "property": "phonon spectrum", "method": {"name": "harmonic phonons by finite displacements in r²SCAN+U", "program": "Our DFT code for the forces and phonopy 4.13 for the interpolation, with our own scripts for the force constants and sums", "known_error": "In our tests of r²SCAN, 11 of 136 crystals with a measured structure had an imaginary mode, and in 7 crystals whose lowest mode was at 20i to 73i cm⁻¹, VASP's lay within 9 cm⁻¹ of it."}, "notes": ["The force constants are from frozen waves at 8 distinct wavevectors, on a superlattice that is at least 24 Å across.", "The LO–TO splitting is from Born charges and ε∞ found by perturbation theory in our DFT code with PBEsol+U, on the crystal as relaxed in PBEsol+U, with a U of 3.5 eV on Fe, so the longitudinal modes and the highest frequency are less sure than the rest.", "The zone's boundary is listed only where a wave doubles the cell.", "The dispersion's lines are in the reciprocal axes of the conventional cell, and run from Γ up to the wave that doubles the primitive cell. A point with * is interpolated, which is least sure for the lowest branches, and can make a real mode imaginary. At ζ = 0 the longitudinal modes have their shift for that direction.", "A negative frequency is an imaginary one.", "The remaining notes are on the crystal's structure and ground state.", "A real form can lie above another if it is made at high pressure or temperature. DFT can also misrank two forms, as r²SCAN puts rutile above anatase, and hcp Co above bcc.", "In our tests on oxides, the gap in r²SCAN with a U missed measured ones by 0.5 eV on average, and was about as often too wide as too narrow.", "r²SCAN+U can choose the wrong magnetic order, or give one to a crystal that really has none."], "caution": "Some of these results are doubtful; see the notes after them.", "structure": {"origin_choice": 2, "cell": {"a": 8.538}, "sites": [["Cs", "8a", 0.125, 0.125, 0.125], ["Fe", "8b", 0.375, 0.375, 0.375], ["O", "16d", 0.5, 0.5, 0.5]], "relaxed_in": "r²SCAN+U (U = 2.5 eV on Fe)", "starting_structure": "a calculated one from the Materials Project"}, "values": {"has_imaginary_modes": true, "most_imaginary_frequency_cm-1": -126, "most_imaginary_at": "Γ", "highest_frequency_cm-1": 846, "optical_frequencies_at_gamma_cm-1": [-126, -126, -126, 30, 30, 30, 74, 74, 74, 235, 235, 257, 257, 257, 357, 357, 357, 726, 726, 726, 845], "frequencies_at_zone_boundary_cm-1": {"L": [-126, -65, -65, 6, 6, 30, 74, 74, 80, 156, 156, 163, 163, 207, 226, 248, 248, 361, 362, 362, 725, 725, 819, 846], "X": [-94, -94, -15, -15, 56, 56, 73, 73, 146, 146, 164, 164, 182, 182, 208, 208, 309, 309, 366, 366, 724, 724, 838, 838]}, "dispersion_cm-1": {"(ζ, 0, 0)": {"ζ = 0": [-126, -126, -126, 0, 0, 0, 30, 30, 74, 74, 74, 79, 235, 235, 257, 257, 287, 357, 357, 357, 726, 726, 800, 845], "ζ = 1/4*": [-119, -119, -113, 17, 17, 37, 42, 42, 72, 74, 74, 93, 229, 233, 252, 252, 293, 352, 358, 358, 726, 726, 807, 845], "ζ = 1/2": [-106, -106, -68, 4, 4, 50, 66, 74, 74, 83, 83, 132, 213, 229, 235, 235, 302, 339, 362, 362, 725, 725, 821, 844], "ζ = 3/4*": [-96, -96, -14, -14, 54, 60, 73, 73, 86, 129, 129, 175, 186, 208, 208, 224, 306, 321, 365, 365, 724, 724, 831, 842], "ζ = 1": [-94, -94, -15, -15, 56, 56, 73, 73, 146, 146, 164, 164, 182, 182, 208, 208, 309, 309, 366, 366, 724, 724, 838, 838]}, "(ζ, ζ, 0)": {"ζ = 0": [-126, -126, -126, 0, 0, 0, 30, 30, 74, 74, 74, 79, 235, 235, 257, 257, 287, 357, 357, 357, 726, 726, 800, 845], "ζ = 1/4*": [-120, -111, -94, 13, 14, 42, 44, 53, 71, 73, 77, 114, 222, 229, 251, 252, 287, 348, 358, 365, 726, 726, 812, 845], "ζ = 1/2": [-107, -54, -15, 5, 40, 61, 63, 73, 75, 90, 100, 168, 192, 215, 234, 243, 271, 329, 362, 377, 724, 725, 824, 844], "ζ = 3/4*": [-98, -20, -12, 47, 48, 59, 73, 78, 101, 116, 137, 150, 191, 206, 225, 231, 278, 312, 365, 376, 723, 724, 834, 840], "ζ = 1": [-94, -94, -15, -15, 56, 56, 73, 73, 146, 146, 164, 164, 182, 182, 208, 208, 309, 309, 366, 366, 724, 724, 838, 838]}, "(ζ, ζ, ζ)": {"ζ = 0": [-126, -126, -126, 0, 0, 0, 30, 30, 74, 74, 74, 79, 235, 235, 257, 257, 287, 357, 357, 357, 726, 726, 800, 845], "ζ = 1/8*": [-126, -116, -116, 15, 15, 36, 36, 37, 71, 74, 74, 93, 232, 232, 255, 255, 287, 357, 358, 358, 726, 726, 805, 845], "ζ = 1/4": [-126, -91, -91, 15, 15, 40, 65, 65, 74, 74, 78, 129, 220, 220, 251, 251, 278, 357, 360, 360, 726, 726, 815, 845], "ζ = 3/8*": [-126, -71, -71, 11, 11, 32, 74, 74, 80, 113, 113, 173, 195, 195, 248, 248, 254, 360, 361, 361, 725, 725, 819, 845], "ζ = 1/2": [-126, -65, -65, 6, 6, 30, 74, 74, 80, 156, 156, 163, 163, 207, 226, 248, 248, 361, 362, 362, 725, 725, 819, 846]}}, "density_of_states": {"bin_width_cm-1": 50, "percent_of_modes": [9, 17, 6, 8, 12, 4, 4, 9, 0, 0, 0, 0, 0, 0, 8, 0, 8], "percent_imaginary": 14.3}, "mean_frequency_cm-1": null, "zero_point_energy_meV_per_atom": null, "vibrational_entropy_J_per_K_mol_atoms": null, "isochoric_heat_capacity_J_per_K_mol_atoms": null}, "ground_state": {"method": "r²SCAN+U", "program": "our DFT code", "energy_above_hull_meV_per_atom": 23, "magnetic_order": "antiferromagnetic"}, "notes_on_the_results": {"notes": ["There are imaginary modes at 8 of the 8 wavevectors that were calculated. The lowest calculated mode is 126i cm⁻¹ at Γ. It has 100% of its kinetic energy on O. O moves furthest. So the crystal would distort at 0 K, unless zero-point motion prevents it. Heat can make such a structure stable, which harmonic phonons can't show.", "The optical frequencies at Γ are without the shift of the longitudinal modes, which takes none above the highest.", "The sums over the modes don't count as values, since they need every mode to be real. With every imaginary mode, which is 14.3% of all, taken as a real one of the same size, the sums over the zone give a mean frequency of 259 cm⁻¹, a zero-point energy of 48.3 meV per atom, and at 298 K an entropy of 36.0 and a heat capacity of 20.9 J/(K·mol of atoms). The lowest gap in the spectrum runs from 379 to 723 cm⁻¹.", "The forces are those of its calculated antiferromagnetic order at 0 K.", "The remaining notes are on the crystal's structure and ground state.", "The crystal lies 23 meV per atom above another structure of this formula, one from the Materials Project in space group Pbca."]}, "run_times": {"this_property": ["Our DFT code, r²SCAN+U single point, 5 runs (8 atoms, 4×4×4 k-mesh, spin-polarised): 12 to 23 s each on 4 vCPUs (AMD EPYC), summing to 89 s.", "Our DFT code, r²SCAN+U single point, 26 runs (spin-polarised): from 13 s (16 atoms, 32 k-points) to 37 s (32 atoms, 16 k-points) on 16 vCPUs (AMD EPYC), summing to 10 min.", "Our DFT code, PBEsol+U single point, 2 runs (8 atoms, spin-polarised): 5 s (6×6×6 k-mesh) and 9 s (4×4×4 k-mesh) on 4 vCPUs.", "Our DFT code, PBEsol+U relaxation (8 atoms, 4×4×4 k-mesh, spin-polarised, 4 steps): 7 s on 4 vCPUs (AMD EPYC 9R45).", "Our DFT code, PBEsol+U single point with band energies, 2 runs (8 atoms, 6×6×6 k-mesh, spin-polarised): 9 s (bands at 33 k-points) and 12 s (bands at 23 k-points) on 4 vCPUs (Intel Xeon 6975P-C).", "Our DFT code, PBEsol+U DFPT permittivity and Born charges with their ground state (8 atoms, 4×4×4 k-mesh, further k-points of its own for the field's response, spin-polarised): 26 s on 4 vCPUs (Intel Xeon Platinum 8488C).", "phonopy, phonon spectrum and thermal properties from given force constants (8 atoms): 3 s on 4 vCPUs (Intel Xeon).", "phonopy, phonon density of states from given force constants (8 atoms): 3 s on 4 vCPUs (Intel Xeon).", "phonopy, phonon dispersion from given force constants (8 atoms): 2 s on 4 vCPUs (Intel Xeon).", "Together these used 2.9 vCPU-hours."]}}